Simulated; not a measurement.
{"formula": "MgPtZn2", "space_group": "Fm-3m", "property": "Bader charges", "method": {"name": "r²SCAN, with Bader's analysis of the density", "program": "our DFT code", "known_error": "In our tests on over 100 crystals, our DFT code's and VASP's mean charges of an element differed by 0.01 e in the median, and by about 0.3 e at most, in perchlorates, where our DFT code's match a calculation with all the electrons."}, "notes": ["A Bader charge is not an oxidation state: in a salt it's usually smaller, and in an alloy it also counts how the atoms share the space.", "Our own script averages the atoms' charges, and gives any maximum of the density on a bond between two like atoms of a non-metal or metalloid to those atoms.", "Electrons between the atoms, as in an electride, count as an atom's unless the density has a maximum there.", "The values leave out spin–orbit coupling."], "caution": "The crystal's structure or ground state is in some doubt; see the notes after the results.", "structure": {"cell": {"a": 6.185}, "sites": [["Mg", "4a", 0, 0, 0], ["Pt", "4b", 0.5, 0.5, 0.5], ["Zn", "8c", 0.25, 0.25, 0.25]], "relaxed_in": "r²SCAN", "starting_structure": "a calculated one from the Materials Project"}, "values": {"mean_charges_e": {"Mg": 1.62, "Pt": -1.66, "Zn": 0.02}, "mean_basin_volumes_Å3": {"Mg": 5.4, "Pt": 24.7, "Zn": 14.5}}, "ground_state": {"method": "r²SCAN", "program": "our DFT code", "energy_above_hull_meV_per_atom": 57, "magnetic_order": "none"}, "notes_on_the_results": {"notes": ["The remaining notes are on the crystal's structure and ground state.", "Another structure of this formula, one from OQMD in space group I4/mmm, lies 53 meV per atom below the crystal."]}, "run_times": {"this_property": ["Our DFT code, r²SCAN single point with Bader charges (4 atoms, 15×15×15 k-mesh): 7 s on 4 vCPUs (AMD EPYC)."]}}